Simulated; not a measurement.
{"formula": "BaW2O6", "space_group": "C2/m", "property": "electric field gradients and quadrupole couplings", "method": {"name": "r²SCAN+U (U = 3 eV on W)", "program": "dft", "known_error": "In our tests on 74 crystals, none a known magnet or with a U, 83 quadrupole couplings lay typically 10% from the measured ones, but small ones can be far off, and in four salts with nearly degenerate d orbitals Fe's Mössbauer splittings were mostly 1.6 to 3 times too large."}, "notes": ["The gradients are for atoms at rest. Vzz is the tensor's principal value of largest size. A coupling is the size of eQVzz/h, for the isotope's tabulated quadrupole moment Q (Stone, IAEA, INDC(NDS)-0833, 2021). A site's number counts its element's sites in the structure's order.", "Spin–orbit coupling is left out, which can move the gradients at and beside W. In our tests it moved some heavy elements' by next to nothing, and Bi's in Bi₂Se₃ by over half.", "We haven't compared a gradient at W with measurement, so the known error doesn't cover it.", "The gradients are those of the magnetic state, whose order, uneven filling of the orbitals or slight distortion can give a site a gradient or an asymmetry that the structure's symmetry forbids. Where it makes a site's atoms differ, the largest is given. An NQR line leaves out the hyperfine field of that order, which would split it.", "The remaining notes are on the crystal's structure and ground state.", "The gap in r²SCAN+U may be too narrow, but a U on Mo or W can also open a gap in a crystal that is really a metal.", "The magnetic orders were compared without spin–orbit coupling, which is strong on W, and can change which is lowest.", "r²SCAN+U can choose the wrong magnetic order, or give one to a crystal that really has none.", "A U can give moments to a compound with one d electron that really has none, as it does the metal SrVO₃, and VO₂, whose ions really pair."], "caution": "Some of these results are doubtful; see the notes after them.", "structure": {"cell": {"a": 5.131, "b": 9.695, "c": 5.674, "beta": 92.83}, "sites": [["Ba", "2a", 0, 0, 0], ["W", "4h", 0, 0.3424, 0.5], ["O", "4i", 0.3948, 0, 0.697], ["O", "8j", 0.1922, 0.1902, 0.3121]], "relaxed_in": "r²SCAN+U (U = 3 eV on W)", "starting_structure": "a calculated one from the Alexandria database"}, "values": {"sites": {"Ba": {"Vzz_1e21_V_per_m2": -7.47, "asymmetry": 0.41, "isotope": "137Ba", "quadrupole_coupling_size_MHz": 42.6, "highest_NQR_line_MHz": 21.9}, "W": {"Vzz_1e21_V_per_m2": 15.6, "asymmetry": 0.69}, "O1": {"Vzz_1e21_V_per_m2": 2.46, "asymmetry": 0.8, "Vzz_axis": "along b", "isotope": "17O", "quadrupole_coupling_size_MHz": 1.52, "highest_NQR_line_MHz": 0.416}, "O2": {"Vzz_1e21_V_per_m2": -1.99, "asymmetry": 0.88, "Vzz_axis": "at 40° to its shortest bond (to W)", "isotope": "17O", "quadrupole_coupling_size_MHz": 1.23, "highest_NQR_line_MHz": 0.332}}}, "ground_state": {"method": "r²SCAN+U", "program": "dft", "energy_above_hull_meV_per_atom": 68, "magnetic_order": "ferromagnetic", "kind_of_order_is_decided_in_this_method": false}, "notes_on_the_results": {"notes": ["By Löwdin's projections, O1's p orbital along the axis of Vzz holds 1.61 electrons, and the two across it 1.68 each on average; O2's p orbital along the axis of Vzz holds 1.68 electrons, and the two across it 1.63 each on average. These counts move charge from anions to cations, so they compare only between sites with like neighbours, and to about 0.03 electron. In our tests an imbalance of under 0.2 electron followed the gradient poorly.", "Where the asymmetry is near 1, Vzz's sign and axis say little.", "The remaining notes are on the crystal's structure and ground state.", "One compound that might be among its lowest competing phases, W₈O₂₁ (from the Materials Project, space group Pbam, with 116 atoms in its primitive cell), went uncalculated, so the energy above the hull may be too low.", "The magnetic order is undecided, since the lowest states are too close to rank with confidence.", "The gap depends on the order: in r²SCAN+U and on the same k-points, another state, with opposed spins and no net moment, has a gap that is 0.10 eV wider.", "The electrons with a U may settle in several states, and this is the lowest that a search found in this cell.", "A U works against bonds between atoms of Mo or W, and favours moments in their place: in our tests with r²SCAN, it removed the pairs of MoO₂'s measured structure, and took the real La₂Mo₂O₇ from 9 to 67 meV per atom above the hull. Here such atoms have moments and lie near enough to bond, so those moments, the structure and any gap may be false, and the crystal may seem more stable than it is."]}, "run_times": {"this_property": ["r²SCAN+U single point with electric field gradients (9 atoms, 288 k-points, spin-polarised): 14 s on 16 vCPUs (AMD EPYC).", "r²SCAN+U single point (9 atoms, 288 k-points, spin-polarised): 17 s on 16 vCPUs (AMD EPYC).", "Together these used 8.3 vCPU-minutes."]}}